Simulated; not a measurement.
{"formula": "CoPd12Sn3", "space_group": "P4/mmm", "property": "Mössbauer parameters", "of": {"nucleus": "119Sn"}, "method": {"name": "r²SCAN", "program": "dft", "known_error": "In our tests its isomer shifts missed 27 measured ones by 0.12 mm/s on average, and its splittings were typically a quarter off, and too large for tin(II)."}, "notes": ["The parameters are for atoms at rest. Velocities are for the γ ray of 23.87 keV. The splitting has the sign of eQVzz, for the excited level's tabulated quadrupole moment Q of −132 mb (Stone, IAEA, INDC(NDS)-0833, 2021). A site's number counts its element's sites in the structure's order.", "The hyperfine field rests on the calculated magnetic order, leaves out its orbital and dipolar parts, and isn't given as a value. At Sb in Pd₂MnSb it was 15% too large (Phys. Rev. C 13, OSTI 7362589).", "The isomer shift is against CaSnO₃ or SnO₂, from the density at the nucleus by a straight line that is fitted to the measured shifts of 27 sites. How well it ranks similar crystals hasn't been tested.", "Spin–orbit coupling is left out, which can move the gradients at and beside Sn. In our tests it moved some heavy elements' by next to nothing, and Bi's in Bi₂Se₃ by over half.", "The gradients are those of the magnetic state, whose order, uneven filling of the orbitals or slight distortion can give a site a gradient or an asymmetry that the structure's symmetry forbids.", "The remaining notes are on the crystal's structure and ground state.", "r²SCAN puts the magnetic metals Cr, Fe and Co too low in energy beside many of their compounds, so one that has been made can seem unstable, most of all where that element is among its competing phases.", "r²SCAN can give a metal moments that are too large, or that the real one lacks, and can choose the wrong order."], "caution": "Some of these results are doubtful; see the notes after them.", "values": {"sites": {"Sn1": {"isomer_shift_mm_per_s": 1.69, "quadrupole_splitting_mm_per_s": null, "contact_hyperfine_field_T": null}, "Sn2": {"isomer_shift_mm_per_s": 1.68, "quadrupole_splitting_mm_per_s": 0.04, "Vzz_1e21_V_per_m2": -0.44, "asymmetry": 0, "Vzz_axis": "along c", "contact_hyperfine_field_T": null}}, "mean_isomer_shift_mm_per_s": 1.68}, "structure": {"cell": {"a": 3.971, "c": 15.818}, "sites": [["Co", "1a", 0, 0, 0], ["Pd", "1c", 0.5, 0.5, 0], ["Pd", "1d", 0.5, 0.5, 0.5], ["Pd", "2h", 0.5, 0.5, 0.2458], ["Pd", "4i", 0, 0.5, 0.1175], ["Pd", "4i", 0, 0.5, 0.3723], ["Sn", "1b", 0, 0, 0.5], ["Sn", "2g", 0, 0, 0.2438]], "relaxed_in": "r²SCAN", "starting_structure": "a calculated one from the Alexandria database"}, "ground_state": {"method": "r²SCAN", "program": "dft", "energy_above_hull_meV_per_atom": 27, "magnetic_order": "ferromagnetic", "kind_of_order_is_decided_in_this_method": false}, "notes_on_the_results": {"notes": ["At Sn1 the calculation gives a quadrupole splitting of 0.00 mm/s, from Vzz = −0.034 along c and η = 0 (a coarser mesh of k-points changes it by 0.01 mm/s), with Vzz in 10²¹ V/m². The mesh changes the quadrupole splitting by more than its size, so it isn't given as a value.", "At Sn1 the calculation gives a contact hyperfine field of −5.2 T, counted as positive along the crystal's net spin moment.", "At Sn2, a coarser mesh of k-points changes the quadrupole splitting by 0.01 mm/s.", "At Sn2 the calculation gives a contact hyperfine field of −4.2 T, counted as positive along the crystal's net spin moment.", "By Löwdin's projections, Sn1's valence shell holds 1.42 s and 2.47 p electrons, of which the p orbital along the axis of Vzz holds 0.83 electrons, and the two across it 0.82 each on average; Sn2's valence shell holds 1.42 s and 2.49 p electrons, of which the p orbital along the axis of Vzz holds 0.85 electrons, and the two across it 0.82 each on average. These counts move charge from anions to cations, so they compare only between sites with like neighbours, and to about 0.03 electron. In our tests an imbalance of under 0.2 electron followed the gradient poorly. In a few test crystals an s electron was worth about +3.6 mm/s of shift, and a p electron −0.4.", "The remaining notes are on the crystal's structure and ground state.", "The magnetic order is undecided, since the lowest states are too close to rank with confidence."]}, "run_times": {"this_property": ["r²SCAN single point with electric field gradients, 2 runs (16 atoms, spin-polarised): 57 s (392 k-points) and 2.2 min (768 k-points) on 16 vCPUs (Intel Xeon).", "r²SCAN single point (16 atoms, 1,152 k-points, spin-polarised): 3.9 min on 16 vCPUs (Intel Xeon).", "Together these used 1.9 vCPU-hours."]}}